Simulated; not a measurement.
{"formula": "Ca2HfZrP4", "space_group": "P2/m", "property": "band gap", "method": {"name": "HSE06, without phonons or spin–orbit coupling", "program": "dft", "known_error": "In our tests HSE06 closed several narrow gaps, of up to 0.3 eV, and an optical one of 0.75 eV. A zero can also be false where the real crystal has a lower symmetry."}, "values": {"band_gap_eV": 0.0}, "structure": {"cell": {"a": 6.662, "b": 3.846, "c": 6.958, "beta": 108.61}, "sites": [["Ca", "1a", 0, 0, 0], ["Ca", "1e", 0.5, 0.5, 0], ["Hf", "1f", 0, 0.5, 0.5], ["Zr", "1g", 0.5, 0, 0.5], ["P", "2m", 0.2387, 0, 0.7226], ["P", "2n", 0.2567, 0.5, 0.2765]], "relaxed_in": "r²SCAN", "starting_structure": "a calculated one from the Alexandria database"}, "ground_state": {"method": "r²SCAN", "program": "dft", "energy_above_hull_meV_per_atom": 0, "band_gap_eV": 0.0, "band_gap_with_spin_orbit_eV": 0.0, "magnetic_order": "none"}, "run_times": {"this_property": ["HSE06 single point with band energies (8 atoms, 96 k-points, bands at 3 k-points): 81 s on 16 vCPUs (AMD EPYC)."]}}